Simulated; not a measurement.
{"formula": "Ca2SnS", "space_group": "R-3m", "property": "band gap", "method": {"name": "HSE06, without phonons or spin–orbit coupling, but for the values that name the coupling", "program": "dft", "known_error": "In our tests HSE06 closed several narrow gaps, of up to 0.3 eV, and an optical one of 0.75 eV. A zero can also be false where the real crystal has a lower symmetry."}, "notes": ["The calculation keeps the crystal's symmetry, so it could miss a gap that needs orbitals or charges to order, or atoms to pair."], "structure": {"cell": {"a": 3.904, "c": 24.32}, "sites": [["Ca", "6c", 0, 0, 0.235], ["Sn", "3a", 0, 0, 0], ["S", "3b", 0, 0, 0.5]], "relaxed_in": "r²SCAN+rVV10", "starting_structure": "a calculated one from the Alexandria database"}, "values": {"band_gap_eV": 0.0, "band_gap_with_spin_orbit_eV": 0.0}, "ground_state": {"method": "r²SCAN+rVV10", "program": "dft", "energy_above_hull_meV_per_atom": 127, "band_gap_eV": 0.0, "band_gap_with_spin_orbit_eV": 0.0, "magnetic_order": "none"}, "notes_on_the_results": {"notes": ["When HSE06 is made self-consistent with spin–orbit coupling, there is still no gap."]}, "run_times": {"this_property": ["HSE06 single point with band energies (4 atoms, 196 k-points, bands at 4 k-points): 8 s on 16 vCPUs (AMD EPYC).", "r²SCAN+SOC single point with band energies (4 atoms, 338 k-points, with a search for the band edges over many further k-points): 7 s on 16 vCPUs (AMD EPYC).", "HSE06+SOC single point with band energies (4 atoms, 196 k-points, bands at 3 k-points): 84 s on 16 vCPUs (AMD EPYC).", "r²SCAN single point, 2 runs (4 atoms): 3 s (100 k-points) and 9 s (2,646 k-points) on 4 vCPUs (AMD EPYC).", "r²SCAN single point with band energies (4 atoms, 400 k-points, bands at 276 k-points): 6 s on 4 vCPUs (AMD EPYC).", "Together these used 28 vCPU-minutes."]}}